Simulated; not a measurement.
{"formula": "BaCr(PO4)2", "space_group": "C2/m", "property": "electronic permittivity and Born charges", "method": {"name": "HSE06 perturbation theory, with the ions held, on the structure from r²SCAN+U (U = 1 eV on Cr), in its magnetic order", "program": "dft", "known_error": "In our tests of HSE06 on 15 magnetic insulators, beside four in which it gave no value or didn't finish, the electronic permittivity was typically 6% from the measured one, and no crystal's mean error was much over 10%, except in two compounds of Eu, whose values were 20 and 51% too high."}, "notes": ["The indices and the reflectance, at normal incidence, hold well below the gap and above the vibrations, and the polarisability is by Clausius and Mossotti's relation. A single permittivity is a mean over directions, and the single index and the reflectance follow from the mean electronic permittivity. The principal indices are listed lowest first, and the birefringence is their spread.", "Tensors have x along a and y in the plane of a and b, and a Born tensor is that of the atom at its site's listed position, with a row for each direction of the field. An element's sites are numbered in the structure's order.", "The structure's stability wasn't tested in HSE06.", "The remaining notes are on the crystal's structure and ground state.", "r²SCAN+U can choose the wrong magnetic order, or give one to a crystal that really has none."], "caution": "Some of these results are doubtful; see the notes after them.", "values": {"electronic_permittivity": 3.66, "refractive_index": 1.91, "principal_refractive_indices": [1.776, 1.856, 2.089], "birefringence": 0.313, "reflectance_below_the_gap": 0.098, "electronic_polarisability_Å3_per_formula_unit": 17.8, "electronic_permittivity_tensor": [[4.34, 0, 0.17], [0, 3.45, 0], [0.17, 0, 3.18]], "born_charges_e": [{"site": "Ba", "mean": 2.82, "tensor": [[2.41, 0, 0.17], [0, 2.48, 0], [-0.33, 0, 3.56]]}, {"site": "Cr", "mean": 5.08, "tensor": [[6.62, 0, -1.15], [0, 5.06, 0], [0.82, 0, 3.57]]}, {"site": "P", "mean": 4.48, "tensor": [[5.02, 0, 1.83], [0, 4.77, 0], [-0.32, 0, 3.65]]}, {"site": "O1", "mean": -2.26, "tensor": [[-4.21, 0, -1.93], [0, -1.11, 0], [-0.99, 0, -1.48]]}, {"site": "O2", "mean": -1.86, "tensor": [[-1.73, 0, 0.03], [0, -1.56, 0], [0.57, 0, -2.3]]}, {"site": "O3", "mean": -2.15, "tensor": [[-1.8, -1.19, 0.28], [-0.96, -2.93, 0.78], [0.25, 0.56, -1.72]]}]}, "structure": {"cell": {"a": 7.968, "b": 5.172, "c": 7.744, "beta": 95.67}, "sites": [["Ba", "2a", 0, 0, 0], ["Cr", "2c", 0, 0, 0.5], ["P", "4i", 0.373, 0, 0.7012], ["O", "4i", 0.2302, 0, 0.5504], ["O", "4i", 0.3167, 0, 0.8822], ["O", "8j", 0.0194, 0.2556, 0.3201]], "relaxed_in": "r²SCAN+U (U = 1 eV on Cr)", "starting_structure": "a calculated one, made by putting other elements into a structure from the Materials Project or the Crystallography Open Database and relaxing it with the learned potential PET-OMat"}, "ground_state": {"method": "r²SCAN+U", "program": "dft", "energy_above_hull_meV_per_atom": 7, "magnetic_order": "ferromagnetic", "kind_of_order_is_decided_in_this_method": false}, "notes_on_the_results": {"notes": ["Where the gap without exact exchange is narrow or closed, as it is here, HSE06's electronic permittivity can be far off.", "The remaining notes are on the crystal's structure and ground state.", "The magnetic order is undecided, since the lowest states are too close to rank with confidence.", "In our tests on oxides of tetravalent or pentavalent Cr, so narrow a gap in r²SCAN with a U was typically a quarter of HSE06's. So it may be several times too narrow, though the only one that we could set against measurement was too wide."]}, "run_times": {"this_property": ["HSE06 single point (12 atoms, 48 k-points, spin-polarised): 2.1 min on 16 vCPUs (AMD EPYC).", "HSE06 DFPT permittivity and Born charges with their ground state (12 atoms, 48 k-points, further k-points of its own for the field's response, spin-polarised): 4.0 min on 32 vCPUs (AMD EPYC).", "Together these used 2.7 vCPU-hours."]}}